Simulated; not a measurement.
{"formula": "Bi3TiO7", "space_group": "C222_1", "property": "surface energy and work function", "of": {"face": "(1 1 0)", "terminations": ["half a plane of O, with 2 O at 0.21 Å beneath it as cut", "half a plane of O, with O at 0.14 Å and O at 1.48 Å beneath it as cut"]}, "method": {"name": "r²SCAN on a slab", "program": "dft", "known_error": "In our r²SCAN tests on four faces of Fe and Ni, work functions were 0.25 to 1.0 eV too low, and Fe's mean surface energy matched measurement; other magnets' are untested."}, "notes": ["The slab was started in the crystal's magnetic order, and no other was tried at the face.", "The surface stress is rough: in our test on one face of a metal, it went from 0.8 to 1.9 N/m with the mesh and the thickness.", "The cut leaves half of one plane on each side, and a face that ends in a whole plane can have very different values.", "The cut breaks 15.2 Bi–O (2.22 to 2.62 Å) and 1.0 Ti–O (2.13 Å) bonds per nm², for the two new faces together.", "The slab's two sides differ, so its energy and stress are their means, and any pair of numbers is in the order of the terminations.", "The slab is bare and stoichiometric. A learned potential (PET-OMat) chose its cut and starting positions, from which r²SCAN relaxed it, with its middle held. A reconstruction may have been missed, and no other thickness was tried.", "The values leave out spin–orbit coupling.", "The remaining notes are on the crystal's structure and ground state.", "Without a U, r²SCAN can turn an insulating oxide or halide with moments into a metal.", "r²SCAN can give a metal moments that are too large, or that the real one lacks, and can choose the wrong order."], "caution": "Some of these results are doubtful; see the notes after them.", "values": {"mean_surface_energy_J_per_m2": null, "work_function_eV": [4.89, 5.16], "mean_tensile_surface_stress_averaged_over_directions_N_per_m": -1.0, "outer_atoms_move_out_from_slab_middle_A": [{"O": 0.04}, {"O": 1.19}]}, "structure": {"cell": {"a": 7.759, "b": 10.573, "c": 7.514}, "sites": [["Bi", "4a", 0.0512, 0, 0], ["Bi", "8c", 0.2344, 0.2649, 0.7602], ["Ti", "4a", 0.5126, 0, 0], ["O", "4b", 0, 0.1411, 0.25], ["O", "4b", 0, 0.5575, 0.25], ["O", "4b", 0, 0.8559, 0.25], ["O", "8c", 0.17, 0.3685, 0.0464], ["O", "8c", 0.2055, 0.3813, 0.4634]], "relaxed_in": "r²SCAN", "starting_structure": "a calculated one from the Alexandria database", "slab": {"atoms": 88, "thickness_A": 12.5, "surface_cell": {"a": 7.51, "b": 13.11, "gamma": 90.0}}}, "ground_state": {"method": "r²SCAN", "program": "dft", "energy_above_hull_meV_per_atom": 68, "magnetic_order": "ferromagnetic", "kind_of_order_is_decided_in_this_method": false}, "notes_on_the_results": {"notes": ["Relaxed in a learned potential, the crystal would itself distort in this face's cell. That may have lowered the surface energy by up to 0.05 J/m², so it isn't given as a value. The slab's free planes may have distorted too, so its other values are less sure.", "Relaxing forms new O–O bonds of 1.21 Å.", "It moves O atoms by up to 3.6 Å, so the values are of a face that has rearranged, and may no longer end as it was cut.", "Another cut of this face gives 0.41 J/m², as the mean of its two sides.", "The remaining notes are on the crystal's structure and ground state.", "The magnetic order is undecided, since the lowest states are too close to rank with confidence.", "The ground state's Fermi level lies about 0.4 eV below a gap of about 2.1 eV, with 2 holes between them for every 22 atoms."]}, "run_times": {"this_property": ["The learned potential PET-OMat, first guess at the structure, which DFT may not use (22 atoms): 8 s on 4 vCPUs (Intel Xeon).", "The learned potential PET-OMat, screening and relaxations of candidate slabs, 4 runs: from 97 s (at most 96 atoms, 1 face) to 7.6 min (at most 96 atoms, 13 faces) on 16 vCPUs (AMD EPYC), summing to 18 min.", "r²SCAN relaxation in a fixed cell, 6 runs (spin-polarised, cell with vacuum): from 6.1 min (66 atoms, 24 k-points, 9 steps) to 34 min (88 atoms, 15 k-points, 27 steps) on 16 vCPUs (AMD EPYC), summing to 70 min.", "r²SCAN single point, 14 runs: from 39 s (22 atoms, 9×9×9 k-mesh) to 15 min (88 atoms, 40 k-points, spin-polarised, cell with vacuum) on 16 vCPUs (AMD EPYC), summing to 75 min.", "Together these used 44 vCPU-hours.", "These runs were for 5 cuts of its faces together."]}}